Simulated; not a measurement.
{"fragment": "cyclo[CH(SiCl2)CHCHCHCH]", "formula": "SiC5H5Cl2", "face": "PtSi(011)", "about": "Part of a network of reactions for the thermal atomic layer deposition of PtSi on itself. The slab was cut from the crystal at rev-vdW-DF2's lattice (a = 5.657, b = 3.626, c = 5.967 Å), and is 8.2 Å thick, with its lowest 50% of atoms held and Si outermost. In rev-vdW-DF2 it had the lowest surface energy of 37 endings of 9 low-index faces that aren't polar, each in its smallest cell, at chemical potentials midway between those of the film's equilibria with its two neighbouring solids. In rev-vdW-DF2's tests of this slab with Cl, CO and an adatom, a finer k-mesh than the energies' moved an energy of adsorption by up to 0.02 eV (1.4%), and more held layers by 0.11 eV (9.7%), where the percentages are of those energies' mean size.", "method": "Plane-wave PAW DFT. rev-vdW-DF2 made the structures and vibrations, from starts that learned potentials proposed, and r²SCAN+rVV10, optB88-vdW and RPBE are single points on those structures. optB88-vdW is close kin to rev-vdW-DF2, so their agreement shows little, and RPBE has no dispersion, so it binds large fragments too weakly. A star marks what is adsorbed. Each fragment is alone in its cell on a clean face, where a film that grows is crowded and rough. Energies are electronic, with no zero-point energy unless they say so. The slab is Pt48Si48, with its lowest 48 atoms held, in a cell of 1.58 nm² by 25 Å, with a dipole correction. Its k-mesh is 2×2 shifted for structures and 2×2 shifted for energies, which are extrapolated from a Gaussian smearing of 0.2 eV. Each energy had a search for lower electronic states. rev-vdW-DF2's also tested for a magnet, and the other methods have spin only where it found one. Free molecules and solids were relaxed in rev-vdW-DF2 too, in cells and meshes of their own, and each method has one cutoff for them and the slab. Atoms count as bonded within 1.22 times the sum of their covalent radii plus 0.1 Å, and hollows of different stacking aren't told apart. Wavenumbers are with the slab held still, so by the reduced mass the stretch of a bond to one of its atoms is too low, by up to about half where that atom is much the lighter.", "search": "The learned potential PET-MAD relaxed 112 starts, which were made by docking it at random sites. It then tried 96 changes to the lowest. Another learned potential relaxed 144 more starts. DFT relaxed 5 of the proposed structures.", "known_errors": ["Against 9 binding energies of H, O and small molecules on Ru, Rh and Ir, derived from measurements, the mean absolute error was 0.33 eV (29% of the mean size) in rev-vdW-DF2, 0.49 (43%) in r²SCAN+rVV10, 0.33 (29%) in optB88-vdW and 0.29 (25%) in RPBE. In rev-vdW-DF2, all of them were too strong. RPBE's error is mostly that of NH₃ and two alkanes, which it binds too weakly or not at all. In rev-vdW-DF2, 7 differences between them of over 0.2 eV (0.61 on average) were 25% off, and 100% had the right sign. So rev-vdW-DF2 missed our pass mark (0.2 eV and 25%, with differences under 50% off and 85% right in sign). Trends between faces are barely tested. No measured case had a halogen, a precursor or a large ligand, or was on Mo or a compound.", "A random 75 early fragments were searched again, about three times as hard and from another seed. In rev-vdW-DF2 that found a state over 0.1 eV lower (3% of a mean formation energy) in 6 of them, by at most 0.8 eV. The larger ones among them had had about 50 to 65 starts on PET-MAD, where later ones have 112."], "first_starts_that_became_something_else_on_PET-MAD": {"cyclo[CH(SiCl)CHCHCHCH]* + Cl*": 11, "[Cl][Si]1[CH]2[CH][CH][CH][CH]21* + Cl*": 5, "cyclo[CCHCH(SiCl2)CHCH]* + H*": 1, "[CH]12[CH]3[CH]4[CH]5[CH]1[Si]2345* + 2 Cl*": 1}, "formation_energy_eV": {"reaction": "2 HCl(g) + SiH4(g) + 5 CH4(g) → cyclo[CH(SiCl2)CHCHCHCH]* + 10.5 H2(g)", "rev-vdW-DF2": 1.83, "r²SCAN+rVV10": 2.19, "optB88-vdW": 1.75, "RPBE": 4.39, "range": "2.64 eV, 104% of their mean size (0.44 eV without RPBE)", "signs": "agree"}, "in_rev-vdW-DF2": {"bonded": "Si to 1 Pt; C to 1 Si (×2)", "bonds_to_the_slab_Å": {"Si2–Pt(s)": [2.39], "C6–Si(s)": [1.97], "C12–Si(s)": [1.99]}, "own_bonds_Å": {"Cl1–Si2": 2.09, "Si2–Cl3": 2.09, "Si2–C4": 1.87, "C4–C6": 1.56, "C6–C8": 1.5, "C8–C10": 1.35, "C4–C12": 1.56, "C10–C12": 1.5}, "bader_charge_e": -0.86, "bader_charges_e": {"Cl1": -0.75, "Si2": 2.27, "Cl3": -0.75, "C4": -0.63, "C6": -0.57, "C8": -0.04, "C10": -0.04, "C12": -0.55}, "work_function_eV": {"clean": 5.07, "with_it": 4.87}, "d_band_centre_of_the_bonded_atoms_when_clean_eV": -3.52, "largest_move_of_a_slab_atom_Å": 0.19, "poses_and_their_eV_above_it_on_the_structures_mesh": [["Si to 1 Pt; C to 1 Si (×2)", 0.0], ["Si to 1 Pt; C to 1 Si (×2)", 0.13], ["Si to 1 Pt; Cl to 1 Si; C to 1 Si (×2)", 0.41], ["Si to 1 Pt; C to 1 Si (×2)", 0.43]], "structure_Å": "Cl1 0.00 0.00 2.31; Si2 0.26 -1.92 1.53; Cl3 -1.33 -3.03 2.31; C4 1.82 -2.55 2.35; H5 1.71 -2.55 3.45; C6 2.25 -3.98 1.90; H7 1.81 -4.78 2.51; C8 3.75 -3.89 1.97; H9 4.40 -4.76 1.93; C10 4.17 -2.60 2.01; H11 5.22 -2.30 2.00; C12 3.03 -1.64 1.98; H13 3.13 -0.76 2.63; Pt(s) 0.84 -2.13 -0.78; Si(s) 1.76 -4.27 0.01; Si(s) 2.93 -1.04 0.09"}, "run_times": ["a search for a fragment's poses with the learned potential PET-MAD (109 atoms): 673 s on 16 vCPUs (AMD EPYC).", "relaxations with a learned potential, and not DFT (109 atoms): 23 s on one shared H100.", "rev-vdW-DF2 relaxation of a slab, 6 runs (96 to 109 atoms): 43 to 277 s each on 16 vCPUs (AMD EPYC, Intel Xeon).", "rev-vdW-DF2 single point on a slab, with a search for lower electronic states, 3 runs (96 to 109 atoms): 25 to 526 s each on 16 vCPUs (AMD EPYC, Intel Xeon).", "r²SCAN+rVV10 single point on a slab, with a search for lower electronic states, 2 runs (96 to 109 atoms): 137 to 148 s each on 16 vCPUs (AMD EPYC).", "optB88-vdW single point on a slab, with a search for lower electronic states, 2 runs (96 to 109 atoms): 42 to 50 s each on 16 vCPUs (AMD EPYC).", "RPBE single point on a slab, with a search for lower electronic states, 2 runs (96 to 109 atoms): 25 to 61 s each on 16 vCPUs (AMD EPYC).", "rev-vdW-DF2 force constants of an adsorbate by finite differences in the DFT code, 3 runs (109 atoms): 744 to 2,037 s each on 16 vCPUs (AMD EPYC, Intel Xeon)."]}